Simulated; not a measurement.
{"formula": "SnS2", "space_group": "P-3m1", "property": "how the gap and the moments change with volume and pressure", "method": {"name": "a calculation under pressure, starting from the crystal as relaxed in LDA", "program": "our DFT code", "run_in": "LDA", "as_run": ["Our DFT code calculated the response to pressure, in LDA."], "in_general": "The crystal is held at 2% less and more volume, or 1% if its gap is narrow, with its shape and atoms relaxed, in the ground state's own method and magnetic order. The gap is that method's own, and not a hybrid's. No slope counts where the two sides differ widely, as when another band edge or spin state takes over. Our DFT code or VASP gives each cell's forces, stress, moments and levels. Our DFT code relaxes the atoms, and our own scripts do so for VASP, whose stress they correct for its cutoff. They also choose the cells and take differences."}, "notes": ["Our DFT code calculated the response to pressure, in LDA.", "These calculations were built for searches that have targets. A number that is said to meet or count for no target, or not to be judged, is one that we don't rely on."], "structure": {"cell": {"a": 3.632, "c": 5.699}, "sites": [["Sn", "1a", 0, 0, 0], ["S", "2d", "1/3", "2/3", 0.2574]], "relaxed_in": "LDA", "starting_structure": "a measured one from the Crystallography Open Database"}, "values": {"gap's_slope_with_the_logarithm_of_the_volume_in_eV": 5.16, "gap's_slope_with_pressure_in_meV_per_GPa": null, "least_direct_gap's_slope_with_the_logarithm_of_the_volume_in_eV": 3.91, "growth_of_the_moments_for_1%_more_volume_in_%": null, "bulk_modulus_under_hydrostatic_pressure_in_GPa": null}, "notes_on_the_results": {"notes": ["Under pressure: with 2% less and more volume (steps of 0.02 in ln V), and the shape and atoms relaxed, the pressure changes by +0.62 and −0.50 GPa, which is a bulk modulus of 28.0 GPa. Each 1% of volume changes a by 0.08% and c by 0.84%. Since layers, chains and molecules are too easily squeezed without dispersion forces, that modulus can't be trusted, and nor can a slope per GPa, so neither counts for a target.", "The LDA gap changes by −104 meV when squeezed and by +103 meV when stretched, so dE/d ln V is 5.16 eV and dE/dP is −184.3 meV per GPa.", "The least direct gap changes by −78 meV when squeezed and by +78 meV when stretched, so its dE/d ln V is 3.91 eV and its dE/dP is −139.5 meV per GPa."]}, "run_times": {"this_calculation": ["Our DFT code, LDA relaxation in a fixed cell, 5 runs (3 atoms, 700 k-points): from 2 s (1 step) to 4 s (4 steps) on 4 vCPUs (Intel Xeon), summing to 13 s.", "Our DFT code, LDA single point with band energies, 3 runs (3 atoms, bands at 66 k-points): from 2 s (450 k-points) to 2 s (196 k-points) on 4 vCPUs (Intel Xeon), summing to 6 s.", "Together these used 76 vCPU-seconds."]}}